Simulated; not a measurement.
{"formula": "BaAg2SiS4", "space_group": "I222", "property": "dielectric response", "method": {"name": "r²SCAN perturbation theory, at 0 K", "program": "dft", "known_error": "In our tests against measurements, in r²SCAN, electronic permittivities over 5, in transition metals' compounds, were typically 16% too high (12 crystals), and static ones under 20 in those compounds were 13% off (10, mostly measured at room temperature)."}, "notes": ["In our tests on crystals that have gaps under 1.5 eV and no Pb or Bi, the electronic permittivity was up to 40% off.", "The indices and the reflectance, at normal incidence, hold well below the gap and above the vibrations, and the polarisability is by Clausius and Mossotti's relation. A single permittivity is a mean over directions, and the single index and the reflectance follow from the mean electronic permittivity. The principal indices are listed lowest first, and the birefringence is their spread.", "Tensors have x along a and y in the plane of a and b, and a Born tensor is that of the atom at its site's listed position, with a row for each direction of the field.", "The listed frequencies are harmonic, at Γ and transverse, with each degenerate set given once. Stability away from Γ wasn't calculated.", "The static permittivity is for a cell that keeps its shape, so it leaves out any part from a piezoelectric strain.", "The remaining notes are on the crystal's structure and ground state.", "r²SCAN puts Cu's and Ag's filled d levels too high, so such a compound's gap is typically 0.6 to 1.1 eV too narrow, and can close."], "caution": "Some of these results are doubtful; see the notes after them.", "structure": {"cell": {"a": 6.692, "b": 6.915, "c": 8.014}, "sites": [["Ag", "4i", 0, 0, 0.2962], ["Ba", "2b", 0.5, 0, 0], ["Si", "2d", 0, 0.5, 0], ["S", "8k", 0.1831, 0.3179, 0.151]], "relaxed_in": "r²SCAN", "starting_structure": "a calculated one, made by putting other elements into a structure from the Materials Project or the Crystallography Open Database and relaxing it with the learned potential PET-OMat"}, "values": {"static_permittivity": 11.1, "electronic_permittivity": 5.62, "ionic_permittivity": 5.5, "refractive_index": 2.37, "principal_refractive_indices": [2.274, 2.397, 2.44], "birefringence": 0.166, "reflectance_below_the_gap": 0.165, "electronic_polarisability_Å3_per_formula_unit": 26.8, "static_permittivity_tensor": [[9.97, 0, 0], [0, 13.3, 0], [0, 0, 10.0]], "electronic_permittivity_tensor": [[5.95, 0, 0], [0, 5.74, 0], [0, 0, 5.17]], "born_charges_e": [{"site": "Ag", "mean": 1.04, "tensor": [[1.21, 0.08, 0], [0.2, 1.26, 0], [0, 0, 0.65]]}, {"site": "Ba", "mean": 2.8, "tensor": [[2.46, 0, 0], [0, 2.91, 0], [0, 0, 3.02]]}, {"site": "Si", "mean": 2.89, "tensor": [[3.01, 0, 0], [0, 2.55, 0], [0, 0, 3.11]]}, {"site": "S", "mean": -1.94, "tensor": [[-1.97, 0.58, -0.22], [0.44, -2.0, 0.38], [-0.17, 0.43, -1.86]]}], "infrared_active_frequencies_cm-1": [50, 55, 57, 62, 82, 120, 123, 143, 163, 196, 222, 263, 274, 290, 491, 501, 510], "permittivity_that_each_adds": [0.01, 0.13, 0.11, 0.35, 1.28, 0.84, 1.16, 0.56, 0.02, 0.04, 0.0, 0.12, 0.14, 0.09, 0.21, 0.23, 0.18], "other_optical_frequencies_cm-1": [30, 191, 242, 392], "highest_polar_longitudinal_frequency_cm-1": 536}, "ground_state": {"method": "r²SCAN", "program": "dft", "energy_above_hull_meV_per_atom": 0, "magnetic_order": "none"}, "notes_on_the_results": {"notes": ["The k-mesh may be coarse for the vibrations. It wasn't refined further, since a small error in their forces would change the static permittivity by under 4%.", "Of the 5.50 that the ions add to the mean permittivity, 1.28 comes from the vibration at 82 cm⁻¹ (kinetic energy 65% Ag, 21% S and 12% Ba), 1.16 from that at 123 cm⁻¹ (47% S, 41% Ba and 11% Si) and 0.84 from that at 120 cm⁻¹ (38% S, 27% Ag, 19% Ba and 17% Si). The lowest vibration that adds 0.1 or more is at 55 cm⁻¹ (56% Ag, 31% Ba and 11% S), and adds 0.13. The polar vibrations' mean frequency, weighted by what each adds and taken over inverse squares, is 101 cm⁻¹.", "The lowest optical vibration's kinetic energy is 100% Ag, and the highest one's 62% Si and 38% S."]}, "run_times": {"this_property": ["r²SCAN DFPT Γ-point phonons, permittivity and Born charges with their ground state (8 atoms, 96 k-points, further k-points of its own for the field's response): 18 s on 16 vCPUs (AMD EPYC 9R45)."]}}